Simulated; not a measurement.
{"formula": "BaY2Te4", "space_group": "Pnma", "property": "point defect", "of": {"defect": "Y on Ba's site"}, "method": {"name": "r²SCAN+rVV10 supercell at one k-point, searched from several starting structures in PBEsol, corrected for its size, and set against HSE06's band edges", "program": "VASP 6.6.1, with our DFT code for the band edges and the permittivity, and pydefect 0.10.1 for the correction"}, "notes": ["Charges from +1 to −1 were calculated, in a supercell of 84 atoms whose images lie 13.4 Å apart. There, at one mean-value k-point, away from Γ, VASP relaxed ten defect structures with PBEsol, and then, with r²SCAN+rVV10, the best at each charge that the defect held. A relaxation stops, often at its first step in the second functional, once it is predicted to gain under 4 meV more in the first or 8 meV in the second, and that gain is counted. One that runs out of steps may have up to 50 meV left. The size correction (after Kumagai and Oba) uses a static permittivity of 14.2 to 15.8 by axis.", "Only the nearest neighbours are listed, so longer bonds may be left out.", "The remaining notes are on the crystal's structure and ground state.", "Without spin–orbit coupling, a narrow gap in r²SCAN+rVV10 of a compound of Sb, Te, Hg or Tl can be too wide as well as too narrow.", "With spin–orbit coupling a gap in r²SCAN+rVV10 is usually too narrow, so it needn't be nearer the real one than the gap without."], "caution": "Some of these results are doubtful; see the notes after them.", "values": {"host_band_gap_eV": 1.41, "stable_charges": [1, 0], "transition_levels": [{"charges": "+1/0", "above_valence_band_eV": 1.38, "below_conduction_band_eV": 0.03, "kind": "shallow donor"}], "formation_energy_with_fermi_level_at_valence_band_top_eV": {"+1": -0.51, "0": 0.88}, "formation_energy_with_fermi_level_in_mid_gap_eV": 0.2, "growth_for_these_energies": {"favours_the_defect": "most", "chemical_potentials_from_elements_at_0_K_eV": {"Y": -1.27, "Ba": -2.44}, "in_equilibrium_with": ["solid Y₃Te₄ (structure by analogy)"]}, "opposite_growth": {"chemical_potentials_from_elements_at_0_K_eV": {"Y": -4.25, "Ba": -4.16}, "in_equilibrium_with": ["solid BaTe from the Materials Project", "solid BaTe₂ from the Materials Project"], "adds_to_formation_energy_eV": 1.27}}, "structure": {"cell": {"a": 13.708, "b": 4.458, "c": 16.193}, "sites": [["Ba", "4c", 0.2385, 0.25, 0.1695], ["Y", "4c", 0.059, 0.25, 0.3906], ["Y", "4c", 0.0815, 0.25, 0.9036], ["Te", "4c", 0.0914, 0.25, 0.5765], ["Te", "4c", 0.2956, 0.25, 0.8387], ["Te", "4c", 0.3723, 0.25, 0.5292], ["Te", "4c", 0.4726, 0.25, 0.284]], "relaxed_in": "r²SCAN+rVV10", "starting_structure": "a measured one from the Crystallography Open Database"}, "ground_state": {"method": "r²SCAN+rVV10", "program": "our DFT code", "energy_above_hull_meV_per_atom": 0, "magnetic_order": "none"}, "notes_on_the_results": {"notes": ["Aligned by the mean electrostatic potential, HSE06's valence-band top lies 0.22 eV below r²SCAN+rVV10's, and its conduction-band bottom 0.11 eV above r²SCAN+rVV10's, whose gap is 1.08 eV with the supercell's settings. These values leave out spin–orbit coupling, which narrows the ground state's gap by 0.20 eV. Unless it is said below, a deep level stays put while those edges move, so its depth changes by that edge's shift.", "The level (+1/0) is shallow: no deeper state of its electron was found by a search that began in PBEsol, and a hydrogen-like model with a calculated band mass of 0.44 free-electron masses binds it by roughly 0.027 eV.", "At a charge of +1, it has 8 Te at 3.30 to 3.54 Å, where Ba had 8 Te at 3.53 to 3.72 Å.", "At a charge of −1 the extra electrons spread widely from each of the search's usual starting structures that settled in PBEsol, whose conduction band lies too low. So four distorted starting structures were relaxed again at a k-point where that band lies 0.46 eV higher. None gave a settled structure with those electrons localised in the gap. A DX centre isn't ruled out.", "With the Fermi level less than 0.51 eV above the valence-band top its energy is below zero, so it would form until it had pushed the Fermi level back.", "The remaining notes are on the crystal's structure and ground state.", "The ground state's band edges weren't searched for again with spin–orbit coupling, so its gap with that may be too wide."], "on_the_method": {"known_error": "This sort of defect wasn't checked systematically, but donors' levels deeper than 0.1 eV were 0.4 eV from measured ones on average, and anion vacancies' 0.6 eV; formation energies were 0.5 eV off for Schottky and Frenkel pairs, nearly all in halides, and a like calculation of neutral oxygen vacancies was 0.8 eV off."}}, "run_times": {"this_property": ["Our DFT code, r²SCAN single point (28 atoms, 12 k-points): 37 s on 4 vCPUs (AMD EPYC).", "Our DFT code, r²SCAN single point (28 atoms, 60 k-points): 29 s on 16 vCPUs (AMD EPYC).", "Our DFT code, r²SCAN single point with band energies, 2 runs (28 atoms, 12 k-points): 16 s (bands at 7 k-points) and 62 s (bands at 76 k-points) on 16 vCPUs (AMD EPYC).", "Our DFT code, HSE06 single point with band energies (28 atoms, 6 k-points, bands at 2 k-points): 6.2 min on 32 vCPUs (Intel Xeon).", "Our DFT code, r²SCAN single point with band energies (28 atoms, 24 k-points, bands at 4 k-points): 62 s on 4 vCPUs (Intel Xeon Platinum 8259CL).", "Our DFT code, r²SCAN DFPT Γ-point phonons, permittivity and Born charges with their ground state (28 atoms, 24 k-points, further k-points of its own for the field's response): 13 s on one H100 GPU.", "pydefect, finite-size charge corrections, 9 runs: 3 s each on 4 vCPUs (AMD EPYC), summing to 27 s.", "Its runs, timed or not, include those on the perfect crystal, and any on an element, but not those behind its hull of competing phases."]}}